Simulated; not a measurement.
{"formula": "ZrW2O8", "space_group": "P-3m1", "property": "phonon spectrum", "method": {"name": "harmonic phonons by finite displacements in r²SCAN+rVV10", "program": "Our DFT code for the forces and phonopy 4.13 for the interpolation, with our own scripts for the force constants and sums", "known_error": "In our tests of r²SCAN, 11 of 136 crystals with a measured structure had an imaginary mode, and in 7 crystals whose lowest mode was at 20i to 73i cm⁻¹, VASP's lay within 9 cm⁻¹ of it."}, "notes": ["The LO–TO splitting is from Born charges and ε∞ found by perturbation theory in our DFT code with r²SCAN.", "The zone's boundary is listed only where a wave doubles the cell.", "A negative frequency is an imaginary one.", "The values leave out spin–orbit coupling.", "The remaining notes are on the crystal's structure and ground state.", "In a wide-gap oxide of Ti, V, Nb, Ta, Mo or W, the gap in r²SCAN+rVV10 is typically 0 to 15% below the measured edge of absorption, by our tests."], "caution": "Some of these results are doubtful; see the notes after them.", "values": {"has_imaginary_modes": true, "most_imaginary_frequency_cm-1": -39, "most_imaginary_at": "H", "highest_frequency_cm-1": 1048, "optical_frequencies_at_gamma_cm-1": [35, 35, 116, 133, 143, 143, 143, 143, 177, 217, 224, 224, 287, 287, 311, 332, 332, 345, 346, 346, 347, 347, 769, 769, 787, 787, 893, 946, 1016, 1048], "frequencies_at_zone_boundary_cm-1": {"L": [2, 52, 73, 73, 102, 108, 138, 141, 145, 159, 188, 208, 223, 231, 246, 262, 268, 284, 285, 310, 333, 347, 358, 363, 363, 769, 776, 792, 902, 907, 1003, 1021, 1030], "A": [32, 48, 48, 65, 65, 116, 118, 135, 135, 160, 160, 176, 212, 229, 229, 278, 278, 279, 279, 330, 363, 363, 365, 365, 381, 769, 769, 787, 787, 930, 1002, 1021, 1047], "M": [43, 62, 68, 79, 92, 111, 112, 142, 144, 188, 190, 216, 229, 230, 242, 264, 270, 299, 302, 324, 335, 335, 342, 366, 377, 769, 771, 790, 911, 920, 1009, 1019, 1033]}, "dispersion_cm-1": {"(ζ, 0, 0)": {"ζ = 0": [0, 0, 0, 35, 35, 116, 133, 143, 143, 143, 144, 177, 217, 224, 285, 287, 300, 311, 332, 332, 345, 346, 347, 347, 363, 769, 787, 787, 893, 946, 982, 1016, 1048], "ζ = 1/12*": [-4, 8, 23, 39, 46, 115, 130, 141, 141, 147, 149, 180, 217, 224, 283, 286, 302, 310, 331, 332, 340, 341, 346, 352, 366, 769, 785, 787, 894, 944, 984, 1017, 1047], "ζ = 1/4*": [21, 35, 58, 67, 80, 106, 124, 132, 144, 162, 168, 198, 218, 226, 267, 278, 294, 316, 319, 320, 331, 335, 343, 360, 375, 770, 777, 789, 901, 933, 996, 1017, 1042], "ζ = 1/2": [43, 62, 68, 79, 92, 111, 112, 142, 144, 188, 190, 216, 229, 230, 242, 264, 270, 299, 302, 324, 335, 335, 342, 366, 377, 769, 771, 790, 911, 920, 1009, 1019, 1033]}, "(ζ, ζ, 0)": {"ζ = 0": [0, 0, 0, 35, 35, 116, 133, 143, 143, 143, 144, 177, 217, 224, 285, 287, 300, 311, 332, 332, 345, 346, 347, 347, 363, 769, 787, 787, 893, 946, 982, 1016, 1048], "ζ = 1/24*": [-4, 10, 18, 39, 43, 116, 131, 141, 142, 146, 148, 179, 217, 224, 283, 287, 302, 310, 331, 332, 341, 342, 346, 351, 366, 769, 786, 787, 894, 944, 984, 1017, 1047], "ζ = 1/3*": [48, 71, 71, 92, 92, 115, 131, 131, 138, 173, 219, 219, 233, 238, 238, 249, 281, 281, 303, 317, 330, 330, 357, 357, 383, 770, 778, 778, 916, 916, 1018, 1018, 1026], "ζ = 1/2": [43, 62, 68, 79, 92, 111, 112, 142, 144, 188, 190, 216, 229, 230, 242, 264, 270, 299, 302, 324, 335, 335, 342, 366, 377, 769, 771, 790, 911, 920, 1009, 1019, 1033]}, "(0, 0, ζ)": {"ζ = 0": [0, 0, 0, 35, 35, 116, 133, 143, 143, 143, 143, 177, 220, 224, 224, 287, 287, 332, 332, 345, 346, 346, 347, 347, 371, 769, 769, 787, 787, 946, 999, 1017, 1048], "ζ = 1/4*": [19, 26, 26, 56, 56, 117, 126, 138, 138, 152, 152, 177, 216, 228, 228, 275, 275, 308, 308, 337, 354, 354, 361, 361, 377, 769, 769, 787, 787, 937, 1001, 1019, 1048], "ζ = 1/2": [32, 48, 48, 65, 65, 116, 118, 135, 135, 160, 160, 176, 212, 229, 229, 278, 278, 279, 279, 330, 363, 363, 365, 365, 381, 769, 769, 787, 787, 930, 1002, 1021, 1047]}}, "density_of_states": {"bin_width_cm-1": 100, "percent_of_modes": [14, 19, 21, 21, 0, 0, 0, 9, 2, 5, 8], "percent_imaginary": 0.8}, "mean_frequency_cm-1": null, "zero_point_energy_meV_per_atom": null, "vibrational_entropy_J_per_K_mol_atoms": null, "isochoric_heat_capacity_J_per_K_mol_atoms": null}, "measured": ["Measured on Zr(WO4)2 (P213): highest zone-centre phonon 1030 cm⁻¹ (powder, 298 K, Raman)."], "structure": {"cell": {"a": 5.955, "c": 5.417}, "sites": [["Zr", "1a", 0, 0, 0], ["W", "2d", "1/3", "2/3", 0.3132], ["O", "2d", "1/3", "2/3", 0.631], ["O", "6i", 0.1675, 0.8325, 0.2133]], "relaxed_in": "r²SCAN+rVV10", "starting_structure": "a calculated one from the Alexandria database"}, "ground_state": {"method": "r²SCAN+rVV10", "program": "our DFT code", "energy_above_hull_meV_per_atom": 82, "magnetic_order": "none"}, "notes_on_the_results": {"notes": ["The force constants are from frozen waves at 4 distinct wavevectors, on a superlattice that is at least 10 Å across. One more wave was calculated, where the interpolation was imaginary.", "There are imaginary modes at 1 of the 5 wavevectors that were calculated. The lowest calculated mode is 39i cm⁻¹ at H. It has 60% of its kinetic energy on O, 23% on Zr and 17% on W. O moves furthest. So the crystal would distort at 0 K, unless zero-point motion prevents it. Heat can make such a structure stable, which harmonic phonons can't show.", "The optical frequencies at Γ are without the shift of the longitudinal modes, which takes none above the highest.", "The sums over the modes don't count as values, since they need every mode to be real. With every imaginary mode, which is 0.8% of all, taken as a real one of the same size, the sums over the zone give a mean frequency of 379 cm⁻¹, a zero-point energy of 70.4 meV per atom, and at 298 K an entropy of 23.7 and a heat capacity of 18.6 J/(K·mol of atoms). The lowest gap in the spectrum runs from 383 to 769 cm⁻¹.", "The dispersion's lines are in the reciprocal axes of the conventional cell, and run from Γ up to the wave that doubles the primitive cell. A point with * is interpolated, which is least sure for the lowest branches, and can make a real mode imaginary. At ζ = 0 the longitudinal modes have their shift for that direction. Here the interpolation may well make the lowest modes too soft.", "The remaining notes are on the crystal's structure and ground state.", "The crystal's relaxation moved far from the starting structure.", "Another structure of this formula, one built by analogy with a form of ZrMo₂O₈, in space group C2/m, lies 20 meV per atom below the crystal."]}, "run_times": {"this_property": ["Our DFT code, r²SCAN+rVV10 single point, 11 runs (11 atoms, 72 k-points): 10 to 17 s each on 4 vCPUs (AMD EPYC), summing to 2.7 min.", "Our DFT code, r²SCAN+rVV10 single point, 30 runs: from 6 s (22 atoms, 36 k-points) to 31 s (66 atoms, 12 k-points) on 16 vCPUs (AMD EPYC), summing to 6.2 min.", "Our DFT code, r²SCAN DFPT permittivity and Born charges with their ground state (11 atoms, 80 k-points, further k-points of its own for the field's response): 9 s on 16 vCPUs (AMD EPYC).", "phonopy, phonon spectrum and thermal properties from given force constants (11 atoms): 7 s on 4 vCPUs (Intel Xeon).", "phonopy, phonon density of states from given force constants (11 atoms): 4 s on 4 vCPUs (Intel Xeon).", "phonopy, phonon dispersion from given force constants (11 atoms): 2 s on 4 vCPUs (Intel Xeon).", "Together these used 1.9 vCPU-hours."]}}